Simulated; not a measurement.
{"formula": "AlF3", "space_group": "P4/nmm", "property": "electric field gradients and quadrupole couplings", "method": {"name": "r²SCAN", "program": "dft", "known_error": "In our tests on 74 crystals, 83 quadrupole couplings of various elements lay typically 10% from the measured ones, and within 25% four times in five, though small ones can be far off."}, "notes": ["The gradients are for atoms at rest. Vzz is the tensor's principal value of largest size. A coupling is the size of eQVzz/h, for the isotope's tabulated quadrupole moment Q (Stone, IAEA, INDC(NDS)-0833, 2021). A site's number counts its element's sites in the structure's order.", "The remaining notes are on the crystal's structure and ground state.", "A real form can lie above another if it is made at high pressure or temperature. DFT can also misrank two forms, as r²SCAN puts rutile above anatase, and hcp Co above bcc.", "The gap of a halide in r²SCAN is typically 25 to 35% too narrow, by our tests."], "structure": {"origin_choice": 2, "cell": {"a": 10.2, "c": 7.188}, "sites": [["Al", "2c", 0.25, 0.25, 0.0907], ["Al", "2c", 0.25, 0.25, 0.5876], ["Al", "4d", 0, 0, 0], ["Al", "8i", 0.25, 0.5864, 0.6715], ["F", "2c", 0.25, 0.25, 0.3378], ["F", "2c", 0.25, 0.25, 0.8412], ["F", "4f", 0.75, 0.25, 0.2448], ["F", "8h", 0.1267, 0.8733, 0.5], ["F", "8i", 0.25, 0.0764, 0.5887], ["F", "8j", 0.1212, 0.1212, 0.0909], ["F", "16k", 0.0516, 0.6225, 0.1629]], "relaxed_in": "r²SCAN", "starting_structure": "a measured one from the Crystallography Open Database"}, "values": {"sites": {"Al1": {"Vzz_1e21_V_per_m2": -0.76, "asymmetry": 0.0, "Vzz_axis": "along c (towards a neighbouring F)", "isotope": "27Al", "quadrupole_coupling_size_MHz": 2.7, "highest_NQR_line_MHz": 0.811}, "Al2": {"Vzz_1e21_V_per_m2": 0.67, "asymmetry": 0.0, "Vzz_axis": "along c (towards a neighbouring F)", "isotope": "27Al", "quadrupole_coupling_size_MHz": 2.39, "highest_NQR_line_MHz": 0.716}, "Al3": {"Vzz_1e21_V_per_m2": 0.94, "asymmetry": 0.44, "Vzz_axis": "at 80° to its shortest bond (to F)", "isotope": "27Al", "quadrupole_coupling_size_MHz": 3.33, "highest_NQR_line_MHz": 0.965}, "Al4": {"Vzz_1e21_V_per_m2": -0.53, "asymmetry": 0.19, "Vzz_axis": "towards a neighbouring F", "isotope": "27Al", "quadrupole_coupling_size_MHz": 1.86, "highest_NQR_line_MHz": 0.555}, "F1": {"Vzz_1e21_V_per_m2": 13.1, "asymmetry": 0.0}, "F2": {"Vzz_1e21_V_per_m2": 12.5, "asymmetry": 0.0}, "F3": {"Vzz_1e21_V_per_m2": 10.2, "asymmetry": 0.33}, "F4": {"Vzz_1e21_V_per_m2": 10.8, "asymmetry": 0.29}, "F5": {"Vzz_1e21_V_per_m2": 12.0, "asymmetry": 0.07}, "F6": {"Vzz_1e21_V_per_m2": 13.0, "asymmetry": 0.03}, "F7": {"Vzz_1e21_V_per_m2": 12.8, "asymmetry": 0.04}}}, "ground_state": {"method": "r²SCAN", "program": "dft", "energy_above_hull_meV_per_atom": 23, "magnetic_order": "none"}, "notes_on_the_results": {"notes": ["By Löwdin's projections, Al1's p orbital along the axis of Vzz holds 0.34 electrons, and the two across it 0.34 each on average; Al2's p orbital along the axis of Vzz holds 0.35 electrons, and the two across it 0.35 each on average; Al3's p orbital along the axis of Vzz holds 0.34 electrons, and the two across it 0.35 each on average. These counts move charge from anions to cations, so they compare only between sites with like neighbours, and to about 0.03 electron. In our tests an imbalance of under 0.2 electron followed the gradient poorly.", "The remaining notes are on the crystal's structure and ground state.", "The crystal lies 23 meV per atom above another structure of this formula, a measured one (COD 1000467) in space group R-3c."]}, "run_times": {"this_property": ["r²SCAN single point with electric field gradients (64 atoms, 54 k-points): 14 s on 16 vCPUs (AMD EPYC).", "r²SCAN single point (64 atoms, 54 k-points): 28 s on 16 vCPUs (AMD EPYC).", "Together these used 11 vCPU-minutes."]}}